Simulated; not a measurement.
{"material": "amorphous Zr₅₀La₃₈Si₁₂ oxide", "nominal_atomic_percent": {"La": 13.52, "O": 64.41, "Si": 4.27, "Zr": 17.79}, "how_its_cells_were_made": "The learned potential PET-MAD-S 1.6 cooled 6 melts of about 101 atoms (starting temperature 3900 to 4100 K) at 85 to 90 K/ps, with its pressure corrected to DFT's, to 45% of their starting temperature, and then to 300 K in a few ps. VASP, in r²SCAN+rVV10 without spin, then relaxed each glass's atoms and volume at 0 K. Springs kept the hot anions from pairing. So fast a quench leaves more disorder than a real glass has, and the composition may really crystallise or unmix.", "cell": "Number 3 of 6. One cell's values scatter about the glass's.", "atoms_in_the_cell": {"La": 14, "O": 67, "Si": 5, "Zr": 18}, "structure": {"method": "A learned potential's quench, last relaxed in r²SCAN+rVV10 by our DFT code.", "cubic_cell_side_angstrom": 11.268, "positions_angstrom": {"La": [[8.1, 9.62, 5.29], [8.25, 5.67, 10.89], [0.36, 6.98, 9.38], [6.27, 2.45, 0.1], [5.08, 1.56, 4.54], [11.01, 11.24, 3.52], [2.76, 9.83, 8.55], [8.45, 2.45, 5.08], [10.29, 2.82, 0.89], [10.41, 5.4, 4.52], [2.78, 1.28, 1.24], [2.76, 6.35, 6.08], [8.05, 9.07, 9.91], [3.81, 4.86, 2.36]], "O": [[7.84, 7.56, 1.1], [6.76, 6.45, 7.01], [10.33, 1.47, 9.72], [1.12, 4.73, 2.9], [6.7, 7.11, 9.71], [10.18, 6.56, 2.61], [8.79, 0.48, 3.67], [7.02, 0.6, 5.54], [3.65, 8.46, 4.95], [3.62, 6.59, 9.7], [3.06, 2.73, 8.78], [6.78, 2.1, 8.86], [1.21, 8.23, 7.45], [5.98, 1.07, 2.4], [1.66, 5.08, 8.49], [4.57, 9.01, 2.26], [1.43, 2.97, 10.92], [8.87, 4.02, 2.67], [10.63, 2.96, 4.58], [9.95, 10.28, 1.34], [4.63, 0.62, 11.07], [8.38, 4.94, 5.62], [10.38, 10.43, 6.13], [8.49, 4.63, 8.51], [6.24, 3.33, 6.22], [3.26, 2.77, 3.37], [1.57, 0.22, 10.64], [9.34, 7.15, 9.11], [1.42, 4.2, 5.94], [3.11, 10.71, 6.56], [10.69, 5.2, 0.1], [0.72, 1.85, 2.4], [6.66, 10.2, 0.41], [5.83, 9.84, 6.4], [8.48, 3.38, 10.74], [0.93, 0.17, 8.08], [2.23, 7.5, 2.0], [4.29, 9.28, 10.66], [1.4, 9.86, 4.7], [5.17, 4.38, 9.58], [10.93, 7.94, 0.59], [7.03, 5.99, 3.36], [10.18, 9.02, 3.87], [6.64, 4.47, 1.24], [10.81, 5.57, 7.13], [4.96, 6.68, 1.25], [9.5, 7.66, 6.06], [7.62, 9.29, 2.93], [3.43, 11.12, 3.92], [5.99, 10.51, 9.23], [1.74, 8.59, 10.47], [8.27, 10.15, 7.86], [4.38, 5.58, 4.49], [6.12, 7.91, 4.77], [6.47, 3.6, 3.77], [0.93, 7.06, 4.81], [1.56, 10.27, 1.87], [2.28, 5.67, 0.31], [8.37, 1.35, 0.88], [3.95, 3.35, 0.52], [11.19, 3.09, 8.01], [1.51, 1.16, 5.13], [4.46, 7.8, 7.22], [4.9, 1.26, 7.12], [4.56, 4.98, 7.1], [10.41, 9.84, 9.66], [8.83, 1.37, 7.36]], "Si": [[0.64, 4.39, 7.39], [5.36, 10.49, 10.73], [5.03, 8.57, 5.84], [2.4, 11.08, 5.21], [7.32, 4.5, 2.69]], "Zr": [[0.39, 9.92, 0.1], [8.89, 2.75, 8.88], [0.55, 6.16, 1.48], [1.16, 1.8, 9.27], [8.73, 6.22, 7.33], [0.05, 8.56, 5.77], [5.05, 3.09, 7.9], [6.65, 0.32, 7.54], [6.17, 5.21, 5.41], [9.48, 8.38, 2.09], [2.82, 9.11, 3.14], [1.33, 2.94, 4.1], [10.18, 11.12, 8.02], [3.06, 4.3, 10.21], [5.29, 6.35, 8.58], [7.61, 0.03, 2.05], [6.23, 7.78, 2.52], [3.46, 7.6, 0.24]]}}, "density": {"method": "The volume that VASP's r²SCAN+rVV10 gave after the learned potential's quench.", "known_error": "It was 4% from the measured density (root mean square) in 45 oxide glasses and dense films.", "g_per_cm3": 5.57}, "thermal_conductivity": {"method": "Calculated by the harmonic theory of Allen and Feldman, in r²SCAN+rVV10 without spin, by our plane-wave PAW DFT code. That relaxed the cell's atoms again at its volume, to 0.003 eV/Å, and found its force constants by perturbation theory, at 500 eV and Γ. They were interpolated to 4×4×4 wavevectors, with the long-ranged forces of the Born charges. A mode's diffusivity sums its couplings to the others by the heat flux, and we gave that sum's delta function a Gaussian's standard deviation of 1 meV, which is four spacings of the lower half of the modes. The modes have Bose–Einstein statistics, and the structure is frozen at every temperature. Anharmonicity, the long free paths of sound waves, any electrons' heat and a film's interfaces are left out.", "known_error": "It usually reads low, and it failed its check on films. For about 55 bulk oxide glasses at room temperature, it gave a median 0.8 of the measured value, and 0.65 to 1.1 for eight in ten. About a quarter of those were measured as diffusivities, which we multiplied by our own heat capacities. For 19 oxide and nitride films the median was 0.8 too, but that range was 0.5 to 1.6, and it predicted the changes between one laboratory's films no better than assuming none. In–Zn and In–Ga–Zn oxides read 0.45 to 0.75, and no oxide of Hf or Zr could be checked. Other temperatures are nearly unchecked, and the cold values can be much lower still, as Si₃N₄'s was at 100 K.", "at_300_k_w_per_m_k": 0.824, "along_x_y_and_z_at_300_k_w_per_m_k": [0.855, 0.832, 0.783], "by_temperature_w_per_m_k": {"100 K": 0.428, "150 K": 0.59, "200 K": 0.7, "250 K": 0.773, "300 K": 0.824, "400 K": 0.884, "500 K": 0.916, "600 K": 0.936}}, "dielectric_response": {"method": "Perturbation theory in r²SCAN+rVV10 by our DFT code, on a shifted 2×2×2 mesh, with the ions' part from the harmonic modes at Γ. One soft mode can dominate that part in a cell.", "known_error": "These weren't themselves checked against measurements. In 356 oxide cells both constants were a median 2% above those of a method in VASP, whose static constant erred by about 25% against measured oxides. That one was 1.6 to 1.8 times too high for five of nine films with much La or Zr, and only 0.4 to 0.6 of the four highest measured constants, those of Nb₂O₅, SrTa₂O₆, LaLuO₃ and a bismuth borate.", "electronic_dielectric_constant": 4.23, "static_dielectric_constant": 23.1, "mean_born_charges_e": {"La": 4.21, "O": -2.5, "Si": 3.43, "Zr": 5.07}}, "run_times": ["r²SCAN+rVV10 relaxation, perturbation theory with a field and Allen–Feldman sums in our DFT code (104 atoms): 850 s on 16 vCPUs (AMD EPYC)."]}